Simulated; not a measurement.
{"property": "binding of a point defect to a dislocation", "host": "ZnTe", "host_structure": "zinc-blende", "dislocation": "30° Shockley partial", "burgers_vector": "1/6⟨112⟩, 2.50 Å long", "line": "⟨110⟩", "glide_plane": "{111}", "core": "Zn core", "form": "glide set, unreconstructed", "defect": "Sn in place of Zn", "series": ["Substitutes for Zn, and its vacancy, at the 30° Shockley partial (Zn core) in ZnTe, by defect", "Sn in place of Zn at the dislocations of ZnTe, by dislocation"], "definition": "The defect's energy in the perfect crystal less that at its best place found at the core, each over the same cell without it, so that a positive value means attraction. The defect is defined by the atoms added and removed, and may take any shape. The main value has the Fermi level at the middle of each method's own gap, and on each side the charge that HSE06 makes stable there, among those found. The cores' own bands keep their filling.", "cell": "A periodic cell of 576 atoms, 17.3 Å long along the line, has two straight dislocations of opposite sign, joined by a ribbon of intrinsic stacking fault. Each lies 21 Å from the nearest other, and the cell was strained to cancel its mean stress, except along the line. The two cores are chemically unlike, and can carry opposite charges, which shifts each one's electrostatic potential. One dislocation takes the defect.", "method": "Plane-wave PAW DFT in our DFT code, at 0 K, with no vibrations or spin–orbit coupling. Every run has a cutoff of 330 eV (the middle of its fade, and below the program's default for many elements), with our DFT code's larger frozen core for Te, and Gaussian smearing of 0.01 eV. r²SCAN relaxed the structures, at its own lattice. The values in HSE06 and a dielectric-dependent r²SCAN hybrid (12.7% exact exchange, which is 1/ε∞ in r²SCAN) are single points on those. Each supercell's energy follows our DFT code's search for lower electronic states, magnetic ones included. The reference is a perfect supercell of 576 atoms with the same length along the line. Forces are under 0.02 eV/Å, at the k-point (¼, ¼, ¼). Charged cells have Kumagai and Oba's correction, with r²SCAN's static permittivity (a mean of 10.5), and the two cells are aligned by the potential at the atoms farthest from the cores. A charge counts only where our own test finds its carriers bound to the defect, and not spread through the cell or along a core. A carrier that only a hybrid's own relaxation would trap is missed.", "search": "At the core the learned potential PET-MAD made 56 relaxations, from unlike sites and from random leaps. At each charge of the main search another learned potential relaxed 36 starts. DFT relaxed 33 structures: the lowest of those and some sites picked for their strain or bonding, and at other charges its own lowest and some with a bond opened, and some for their likeness to the crystal's best. The perfect crystal was searched likewise, with 11 in DFT.", "known_errors": "This kind of calculation missed its small check against measurements. In Si, r²SCAN binds neutral O 44% and neutral B 90% more strongly than measured, and neutral Au 53% more weakly, though measurements average over sites. A weaker check of sites, mostly against images of nitride alloys, passed with 9 of 10: in eight cases in GaN, AlN and diamond (four from one experiment) r²SCAN puts the solute on the observed side of the core, as its size alone would, and in GaN it picks the dislocation that gathers more Al, but not the one that gathers more Mg. Binding energies in other hosts, and the charge levels, are unchecked. In 15 repeats, a cell with 1.8 times the atoms changed r²SCAN's binding by 0.025 eV (3%) on average, and by up to 0.08 eV (20%) for a charged dopant in GaAs. In 5, a longer line changed it by 0.016 eV (1%) on average. In 29 random cases, two searches from different seeds, one twice as wide and neither with exchanges of atoms, gave main values within 0.05 eV in 25. For a vacancy and an interstitial in SiC they differed by 0.6 and 0.7 eV (19 and 66%). In 6 cases the energy at some charge differed by over 0.1 eV, so the other charges and the levels are less sure. On 67 bindings in 14 semiconductors, r²SCAN in VASP differed by 0.024 eV (2%) on average, and at most by 0.18 eV (43%), for Cu in InP. That leaves out five in which VASP ended in another spin state, and those in which it gave no value. In 58 tests of r²SCAN, PBEsol and RPBE on small cells, these settings gave forces within 0.5% of those at 600 eV with the default cores.", "charge": {"at_the_core": 0, "in_the_perfect_crystal": 0}, "binding_energy_eV": {"r²SCAN": 1.45, "HSE06": 1.45, "dielectric-dependent r²SCAN hybrid": 1.49}, "by_charge": {"+2": {"r²SCAN at the core": "4 Te at 2.78–2.81 Å, 0.0 μB, but not stable while the clean core is neutral, so the core itself may hold these carriers", "r²SCAN in the perfect crystal": "4 Te at 2.79–2.80 Å, 0.0 μB"}, "+1": {"r²SCAN at the core": "4 Te at 2.86–2.93 Å, 1.0 μB, but not stable while the clean core is neutral, so the core itself may hold these carriers", "r²SCAN in the perfect crystal": "4 Te at 2.91 Å, 1.0 μB"}, "0": {"r²SCAN at the core": "1 Zn + 3 Te at 2.79–2.89 Å, 0.0 μB", "r²SCAN in the perfect crystal": "4 Te at 3.00–3.02 Å, 0.0 μB", "binding_eV": {"r²SCAN": 1.45, "HSE06": 1.45}}, "−1": {"r²SCAN at the core": "1 Zn + 3 Te at 2.66–3.10 Å, 1.0 μB, but not stable while the clean core is neutral, so the core itself may hold these carriers", "r²SCAN in the perfect crystal": "not calculated"}, "−2": {"r²SCAN at the core": "4 Te + 2 Zn at 2.89–3.47 Å, 0.0 μB, but not stable while the clean core is neutral, so the core itself may hold these carriers", "r²SCAN in the perfect crystal": "leaves electrons in a band"}, "−3": {"r²SCAN at the core": "3 Zn + 3 Te at 2.82–3.41 Å, 1.0 μB, but not stable while the clean core is neutral, so the core itself may hold these carriers", "r²SCAN in the perfect crystal": "not calculated"}}, "charge_levels": {"about": "Transitions between the charges that count, in eV above the perfect crystal's valence edge, so with no shallow, hydrogen-like ones. HSE06 has only the charges that r²SCAN makes stable, or nearly so, in or near its gap, at the core or in the crystal. The core's are given only within the window in which the clean core stays neutral, as judged by the clean array's bands and by opening or forming a bond to trap two carriers, with like trials of one.", "r²SCAN": {"crystal's_gap": 1.8, "in_the_perfect_crystal": {"+2/+1": 0.4, "+1/0": 0.8}, "window": [0.44, 1.04], "at_the_core": "none found", "binding_eV_with_the_Fermi_level_at_the_window's_ends": [1.09, 1.45]}, "HSE06": {"crystal's_gap": 2.24, "in_the_perfect_crystal": {"+2/+1": 0.72, "+1/0": 1.05}, "window": [0.5, 1.39], "at_the_core": "none found", "binding_eV_with_the_Fermi_level_at_the_window's_ends": [0.68, 1.45]}}, "by_place": {"about": "r²SCAN's binding at each unlike place that it relaxed, with the charge 0 there and in the perfect crystal.", "columns": ["x from the core's middle (Å)", "y", "the clean site's volume (% over the crystal's)", "nearest atoms", "binding (eV)"], "rows": [[0.0, 0.2, 14.9, "1 Zn + 3 Te at 2.79–2.89 Å", 1.45], [0.0, 0.2, 14.9, "1 Zn + 3 Te at 2.78–2.89 Å", 1.43], [3.3, 0.0, -1.1, "4 Te + 1 Zn at 2.90–3.62 Å", 0.93], [-1.4, 3.6, -2.4, "4 Te at 2.93–3.16 Å", 0.08], [-4.6, 3.7, -1.3, "4 Te at 2.97–3.03 Å", 0.04], [-10.7, -10.7, 0.0, "4 Te at 3.01–3.02 Å", 0.01, "between the dislocations"], [-5.8, 4.0, -1.3, "4 Te + 3 Zn at 2.88–3.58 Å", 0.0]]}, "structures_in_r²SCAN": {"about": "Of the main states. Atoms are given in Å from the guest, with z along the line, and at the core y normal to {111}. The crystal's nearest neighbours are 2.65 Å apart. A Löwdin charge depends on its basis, and suits only a comparison of the two places.", "clean_core": {"period_ang": 4.32, "in_8.65_ang_of_line": {"rings_of_3_4_5_or_7_atoms": {}, "atoms_without_their_four_usual_neighbours": {"Zn bonded to 3 Te": 2}}, "shortest_and_longest_bonds_ang": {"Zn–Te": [2.56, 2.72]}, "least_and_greatest_bond_angle_deg": [93, 125]}, "at_the_core": {"ang_from_the_core's_middle": 0.2, "side": "level with its middle", "clean_site's_Voronoi_volume_percent_over_the_crystal's": 14.9, "clean_site's_neighbours": {"Te": 3}, "nearest_atoms": "1 Zn + 3 Te at 2.79–2.89 Å", "ang_off_its_site": 1.12, "host_atoms_that_moved_over_0.3_bonds": 0, "Lowdin_charge_e": -0.03, "moment_added_to_the_cell_muB": 0.0, "atoms": ["Sn 0.00 0.00 0.00", "Zn -0.05 -0.02 -2.79", "Te 2.43 -1.26 0.70", "Te 0.06 2.59 1.19", "Te -2.14 -1.15 1.58", "Zn -3.55 -0.30 -0.60", "Zn -1.23 3.46 -0.97", "Te -2.33 -1.22 -2.79", "Zn 3.58 -0.32 -1.54", "Te 0.00 2.55 -3.15", "Zn 2.59 3.36 0.91", "Te -3.62 2.36 -0.78", "Te 2.14 -1.17 -3.67", "Zn 2.02 -3.93 0.24", "Te 3.70 2.34 -1.27", "Zn 3.60 -0.20 2.89", "Te -0.54 -4.64 -0.18", "Zn -1.89 -3.84 1.92"]}, "in_the_perfect_crystal": {"nearest_atoms": "4 Te at 3.00–3.02 Å", "ang_off_its_site": 0.07, "host_atoms_that_moved_over_0.3_bonds": 0, "Lowdin_charge_e": 0.15, "moment_added_to_the_cell_muB": 0.0, "relaxation_volume_from_the_cell's_pressure_ang3": 28.8, "atoms": ["Sn 0.00 0.00 0.00", "Te 1.47 -1.04 -2.41", "Te 1.47 -1.04 2.41", "Te -2.82 -1.07 0.00", "Te 0.07 3.02 0.00", "Zn -1.23 3.58 2.21", "Zn 0.05 -0.04 4.39", "Zn -3.79 -0.04 2.21", "Zn -3.79 -0.04 -2.22", "Zn -1.23 3.58 -2.22", "Zn 0.05 -0.04 -4.39", "Zn 2.63 3.59 0.00", "Zn -2.51 -3.68 0.00", "Zn 3.89 -0.04 2.20", "Zn 3.89 -0.04 -2.20", "Zn 1.33 -3.66 2.20", "Zn 1.33 -3.66 -2.20"]}}, "run_times": ["r²SCAN relaxation of the host alone in the dipole's cell, with a search for lower electronic states, in our DFT code (576 atoms): 57 s on one H100.", "a search of a defect's sites and shapes, with the learned potential PET-MAD, 2 runs (576 atoms): 267 to 278 s each on 16 vCPUs (AMD EPYC 9755).", "r²SCAN relaxation of the defect in the dipole's cell, with a search for lower electronic states, in our DFT code, 33 runs (576 atoms): 56 to 572 s each on one H100.", "relaxations with a learned potential, and not DFT, 10 runs (576 atoms): 3 to 16 s each on one shared H100.", "r²SCAN relaxation of the host after the guest has left, in the dipole's cell, with a search for lower electronic states, in our DFT code, 6 runs (576 atoms): 71 to 113 s each on one H100.", "HSE06 single point of the defect in the dipole's cell, with a search for lower electronic states, in our DFT code, 4 runs (576 atoms): 129 to 144 s each on one H100.", "HSE06 single point of the host alone in the dipole's cell, with a search for lower electronic states, in our DFT code (576 atoms): 124 s on one H100.", "r²SCAN relaxation of carriers that the clean core traps, in the dipole's cell, with a search for lower electronic states, in our DFT code, 6 runs (576 atoms): 71 to 359 s each on one H100.", "HSE06 single point of carriers that the clean core traps, in the dipole's cell, with a search for lower electronic states, in our DFT code, 3 runs (576 atoms): 129 to 148 s each on one H100.", "dielectric-dependent r²SCAN hybrid single point of the defect in the dipole's cell, with a search for lower electronic states, in our DFT code (576 atoms): 188 s on one H100.", "dielectric-dependent r²SCAN hybrid single point of the host alone in the dipole's cell, with a search for lower electronic states, in our DFT code (576 atoms): 190 s on one H100.", "r²SCAN relaxation of the host alone in the perfect supercell, with a search for lower electronic states, in our DFT code (576 atoms): 49 s on one H100.", "r²SCAN relaxation of the defect in the perfect supercell, with a search for lower electronic states, in our DFT code, 11 runs (576 atoms): 56 to 194 s each on one H100.", "HSE06 single point of the defect in the perfect supercell, with a search for lower electronic states, in our DFT code, 3 runs (576 atoms): 128 to 132 s each on one H100.", "HSE06 single point of the host alone in the perfect supercell, with a search for lower electronic states, in our DFT code (576 atoms): 127 s on one H100.", "dielectric-dependent r²SCAN hybrid single point of the defect in the perfect supercell, with a search for lower electronic states, in our DFT code (576 atoms): 183 s on one H100.", "dielectric-dependent r²SCAN hybrid single point of the host alone in the perfect supercell, with a search for lower electronic states, in our DFT code (576 atoms): 191 s on one H100."]}